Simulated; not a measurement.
{"material": "amorphous In₅₃Zn₄₇ oxide", "family": "amorphous oxide semiconductors", "design": {"base": "In", "second": "Zn", "second_percent": 47, "third": null, "third_percent": 0, "fourth": null, "fourth_percent": 0}, "nominal_atomic_percent": {"In": 23.4, "O": 55.85, "Zn": 20.75}, "method": "One cell of this glass, which learned potentials quenched from the melt and DFT then relaxed. One cell's values scatter about the glass's. Springs kept the hot anions from pairing. So fast a quench leaves more disorder than a real glass has, and the composition may really crystallise or unmix. VASP then calculated the cells in r²SCAN+rVV10 at one k-point, without spin. A cell counts as relaxed if no force is over 0.15 eV/Å. A learned potential proposes how the ions follow a strain or a field, and directions in which it slides are pinned. That can leave one cell's modulus a fifth too high. The moduli are Voigt's averages, an upper bound. Neighbours are counted within 1.32 times the cation's usual distance to its three nearest anions, and their means are over the cations. The mean bond length averages each kind of bond's median. The formation energy is from the elements' crystals and molecules, whose runs had their own cutoff and k-meshes, with no correction. The electrons' responses are plain r²SCAN's. ε∞ is from our DFT code, by perturbation theory on a 3×3×3 mesh, with the cells as VASP had relaxed them. The ions' part of κ is VASP's, with Born charges from a finite field at one k-point. The spectrum is VASP's, of independent electrons on a 3×3×3 mesh, with the empty bands raised by HSE06's shift. Tauc's line is fitted where α is 30,000 to 200,000 per cm, and no gap is given where it ends well below the cells' lowest transitions. The index is at 633 nm, from our DFT code's ε∞, with that spectrum's dispersion.", "check_against_measurements": {"summary": "Against measurements on dense films and bulk glasses of oxides and oxynitrides, this method's mean error, and its root-mean-square error in a change, were: density 1% low and 5% (45 cases); Young's modulus 18% low and 21% (29 cases); index 1% high and 3% (34 cases); dielectric constant κ 3% low and 37% (76 cases); Tauc gap 13% low and 23% (31 cases, and 1 with no value). Over amorphous materials of all sorts, they were 1% high and 2% for 50 bond lengths, and 1% high and 13% for 53 coordination numbers. No formation energy or thermal conductivity was compared. Those cases had ε∞ from VASP's finite field at one k-point, so the index and κ with our DFT code's ε∞ haven't been compared with measurements.", "properties": {"density": {"bar": "met", "least_change_taken_as_resolved": "12%"}, "Young's modulus": {"bar": "missed, with an error in a change of 21% (23% among films), against a bar of 11% and 64% for predicting no change", "least_change_taken_as_resolved": "26%"}, "refractive index": {"bar": "missed, with an error in a change of 4.1% among films, against a bar of 3.5% and 19% for predicting no change", "least_change_taken_as_resolved": "7%"}, "dielectric constant κ": {"bar": "missed, with an error in a change of 37% (45% among films), against a bar of 15% and 90% for predicting no change", "least_change_taken_as_resolved": "57%"}, "mean bond length": {"bar": "missed, with an error in a change of 2.7% among films, against a bar of 2% and 22% for predicting no change", "least_change_taken_as_resolved": "4%"}, "mean coordination number": {"bar": "missed, with an error in a change of 13% (15% among films), against a bar of 10% and 69% for predicting no change", "least_change_taken_as_resolved": "17%"}}}, "atoms_in_the_cell": {"In": 24, "O": 57, "Zn": 21}, "density_g_per_cm3": 6.483, "youngs_modulus_gpa": 102.099, "mean_coordination": 5.022, "mean_bond_length_angstrom": 2.096, "formation_energy_ev_per_atom": -1.688, "static_dielectric_constant": 17.091, "refractive_index": 2.21, "bulk_modulus_gpa": 105.887, "shear_modulus_gpa": 38.117, "electronic_dielectric_constant": 4.529, "hse06_gap_between_levels_at_gamma_ev": 2.187, "failures": [], "structure_from_the_learned_potential": {"cubic_cell_side_angstrom": 10.906, "positions_angstrom": {"In": [[8.42, 9.902, 3.511], [5.636, 6.518, 3.319], [6.236, 1.52, 5.566], [3.825, 1.769, 2.361], [6.83, 3.56, 3.302], [9.233, 0.965, 6.159], [10.83, 5.43, 0.441], [8.156, 5.75, 9.009], [1.779, 2.967, 10.383], [7.144, 10.601, 8.722], [4.013, 3.828, 5.09], [2.631, 5.42, 8.342], [5.403, 9.36, 5.624], [2.691, 0.254, 5.163], [1.737, 8.286, 10.461], [3.99, 0.117, 10.589], [4.798, 7.019, 10.889], [4.026, 1.751, 7.822], [0.644, 0.443, 8.283], [2.931, 7.279, 5.444], [10.898, 5.548, 4.617], [8.021, 7.556, 6.176], [3.213, 8.555, 2.407], [9.836, 8.799, 9.22]], "O": [[1.74, 7.451, 8.418], [3.473, 6.645, 3.498], [3.762, 8.957, 9.986], [8.834, 5.87, 5.017], [0.906, 4.768, 9.382], [5.388, 0.699, 9.157], [1.296, 9.249, 1.751], [9.42, 7.164, 7.929], [8.103, 1.34, 10.106], [6.525, 4.08, 9.608], [4.859, 5.083, 1.001], [2.731, 2.301, 6.024], [9.824, 10.235, 7.524], [0.086, 2.121, 9.544], [4.575, 0.324, 6.228], [3.485, 3.424, 9.2], [2.491, 1.362, 0.6], [10.881, 3.474, 4.108], [1.459, 4.222, 1.138], [7.5, 1.176, 7.272], [4.072, 8.274, 6.887], [8.78, 8.244, 2.225], [8.052, 2.586, 1.996], [6.868, 6.032, 7.295], [5.218, 2.244, 3.878], [10.685, 7.454, 10.826], [9.28, 8.768, 5.059], [3.484, 9.248, 4.409], [9.006, 4.792, 10.69], [10.759, 1.698, 1.661], [4.527, 6.139, 8.95], [4.062, 10.487, 1.806], [9.674, 0.509, 4.213], [8.065, 9.335, 9.999], [5.428, 8.077, 1.846], [0.492, 4.805, 6.617], [5.209, 1.934, 0.776], [7.36, 10.422, 1.665], [10.848, 1.957, 6.918], [0.843, 7.334, 5.502], [3.344, 5.403, 6.363], [5.313, 3.12, 6.824], [2.723, 0.367, 8.707], [2.803, 7.014, 0.862], [6.934, 6.878, 10.527], [3.031, 3.697, 3.182], [0.552, 9.913, 9.841], [6.577, 10.615, 4.358], [6.494, 7.825, 4.687], [2.052, 1.061, 3.372], [7.293, 5.472, 2.408], [7.935, 2.756, 5.022], [10.65, 6.201, 2.583], [8.705, 4.004, 7.818], [1.532, 10.113, 6.548], [6.725, 8.949, 7.352], [5.787, 4.855, 4.582]], "Zn": [[5.526, 4.669, 7.954], [2.895, 9.314, 8.029], [0.299, 6.618, 7.366], [8.713, 6.52, 3.125], [1.161, 0.261, 1.726], [7.062, 1.292, 0.883], [0.994, 3.033, 5.723], [7.493, 8.529, 0.737], [7.655, 2.673, 8.808], [5.732, 10.059, 2.578], [10.893, 9.197, 5.901], [9.717, 1.766, 0.088], [10.589, 3.628, 8.158], [9.529, 2.161, 3.2], [1.209, 2.968, 2.696], [10.68, 8.09, 1.858], [4.931, 3.56, 10.653], [3.069, 5.257, 1.948], [7.946, 4.439, 6.045], [5.524, 7.478, 7.938], [7.169, 5.067, 0.543]]}}, "structure_relaxed_by_dft": {"cubic_cell_side_angstrom": 10.889, "positions_angstrom": {"In": [[8.432, 9.898, 3.497], [5.645, 6.497, 3.306], [6.241, 1.521, 5.54], [3.791, 1.762, 2.356], [6.78, 3.533, 3.235], [9.236, 0.908, 6.145], [10.832, 5.417, 0.437], [8.142, 5.724, 8.987], [1.769, 2.95, 10.365], [7.173, 10.589, 8.705], [4.014, 3.822, 5.092], [2.614, 5.405, 8.315], [5.396, 9.353, 5.621], [2.678, 0.261, 5.159], [1.751, 8.268, 10.447], [3.99, 0.111, 10.568], [4.813, 6.983, 10.884], [4.032, 1.743, 7.809], [0.626, 0.455, 8.311], [2.928, 7.275, 5.432], [10.883, 5.537, 4.624], [8.0, 7.545, 6.173], [3.226, 8.55, 2.399], [9.813, 8.775, 9.247]], "O": [[1.741, 7.445, 8.403], [3.485, 6.638, 3.492], [3.779, 8.931, 9.977], [8.827, 5.881, 5.014], [0.911, 4.76, 9.369], [5.392, 0.683, 9.138], [1.304, 9.239, 1.749], [9.397, 7.153, 7.93], [8.086, 1.341, 10.053], [6.521, 4.06, 9.591], [4.861, 5.062, 1.04], [2.734, 2.305, 6.034], [9.781, 10.222, 7.567], [0.054, 2.135, 9.544], [4.57, 0.333, 6.211], [3.481, 3.413, 9.178], [2.481, 1.35, 0.601], [10.853, 3.482, 4.112], [1.476, 4.211, 1.137], [7.495, 1.174, 7.23], [4.06, 8.27, 6.877], [8.782, 8.229, 2.242], [8.041, 2.606, 1.912], [6.842, 6.031, 7.28], [5.196, 2.222, 3.858], [10.674, 7.432, 10.809], [9.238, 8.813, 5.102], [3.477, 9.247, 4.4], [9.035, 4.714, 10.646], [10.724, 1.735, 1.667], [4.501, 6.124, 8.952], [4.069, 10.469, 1.798], [9.685, 0.519, 4.188], [8.026, 9.296, 10.003], [5.456, 8.065, 1.831], [0.525, 4.803, 6.616], [5.191, 1.945, 0.786], [7.367, 10.417, 1.669], [10.823, 1.94, 6.911], [0.84, 7.33, 5.481], [3.359, 5.402, 6.354], [5.326, 3.113, 6.809], [2.715, 0.381, 8.71], [2.811, 6.999, 0.863], [6.944, 6.817, 10.515], [3.014, 3.691, 3.209], [0.566, 9.887, 9.838], [6.593, 10.599, 4.36], [6.474, 7.815, 4.675], [2.029, 1.053, 3.37], [7.294, 5.448, 2.397], [7.927, 2.756, 4.934], [10.659, 6.176, 2.578], [8.679, 4.009, 7.763], [1.517, 10.113, 6.555], [6.715, 8.941, 7.342], [5.798, 4.833, 4.574]], "Zn": [[5.502, 4.669, 7.944], [2.877, 9.306, 8.015], [0.287, 6.621, 7.36], [8.715, 6.492, 3.111], [1.105, 0.269, 1.722], [7.032, 1.268, 0.833], [0.99, 3.011, 5.716], [7.466, 8.488, 0.761], [7.62, 2.657, 8.728], [5.735, 10.059, 2.593], [10.882, 9.168, 5.917], [9.625, 1.946, 0.124], [10.554, 3.625, 8.134], [9.474, 2.2, 3.223], [1.189, 2.963, 2.697], [10.68, 8.071, 1.864], [4.918, 3.563, 10.633], [3.052, 5.244, 1.961], [7.874, 4.438, 5.99], [5.5, 7.47, 7.932], [7.208, 4.985, 0.54]]}}, "run_times": ["melt and quench on the learned potential PET-MAD-S 1.6, 2 runs (102 atoms): 9,605 to 13,929 s each on 4 vCPUs (AMD EPYC).", "r²SCAN response to a field in our DFT code, 4 runs (102 to 104 atoms): 31 to 33 s each on one H100."]}